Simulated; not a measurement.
{"formula": "C15H9Br3N2O4S", "space_group": "P-1", "property": "band gap", "method": {"name": "HSE06, without phonons or spin–orbit coupling, but for the values that name the coupling", "program": "dft", "known_error": ""}, "notes": ["Coordinates of k are in the reciprocal axes of the conventional cell."], "structure": {"cell": {"a": 7.205, "b": 8.701, "c": 12.908, "alpha": 82.31, "beta": 85.84, "gamma": 89.89}, "sites": [["C", "2i", 0.0166, 0.2267, 0.3934], ["C", "2i", 0.0353, 0.7271, 0.4241], ["C", "2i", 0.0726, 0.6345, 0.7747], ["C", "2i", 0.0889, 0.7125, 0.5261], ["C", "2i", 0.1211, 0.659, 0.8787], ["C", "2i", 0.1222, 0.1877, 0.5994], ["C", "2i", 0.1771, 0.1446, 0.4219], ["C", "2i", 0.1955, 0.5403, 0.9434], ["C", "2i", 0.23, 0.122, 0.5238], ["C", "2i", 0.2734, 0.5643, 0.0414], ["C", "2i", 0.3049, 0.7147, 0.0654], ["C", "2i", 0.325, 0.4387, 0.1124], ["C", "2i", 0.3769, 0.7401, 0.1582], ["C", "2i", 0.3982, 0.4637, 0.2053], ["C", "2i", 0.4213, 0.6134, 0.2292], ["H", "2i", -0.0253, 0.837, 0.9432], ["H", "2i", 0.0342, 0.8657, 0.7418], ["H", "2i", 0.118, 0.678, 0.3636], ["H", "2i", 0.1499, 0.402, 0.8491], ["H", "2i", 0.3107, 0.3217, 0.0936], ["H", "2i", 0.3519, 0.0548, 0.5438], ["H", "2i", 0.4022, 0.8579, 0.1721], ["H", "2i", 0.4396, 0.3651, 0.2588], ["H", "2i", 0.4793, 0.6318, 0.3018], ["O", "2i", 0.067, 0.5028, 0.7476], ["O", "2i", 0.205, 0.3969, 0.9189], ["O", "2i", 0.2089, 0.0063, 0.0145], ["O", "2i", 0.435, 0.886, 0.8962], ["N", "2i", 0.0373, 0.7659, 0.7091], ["N", "2i", 0.1006, 0.8104, 0.9083], ["S", "2i", 0.2726, 0.8725, 0.9684], ["Br", "2i", 0.1845, 0.1451, 0.7401], ["Br", "2i", 0.3257, 0.6248, 0.5484], ["Br", "2i", 0.3281, 0.0587, 0.3186]], "relaxed_in": "r²SCAN+rVV10", "starting_structure": "a measured one from the Crystallography Open Database"}, "values": {"band_gap_eV": 3.41, "gap_type": "indirect, but nearly direct", "valence_top_at": "Γ", "conduction_bottom_at": "zone-boundary point k = (0.5, 0, 0.5)", "least_direct_gap_eV": 3.42, "least_direct_gap_at": "zone-boundary point k = (0.5, 0.5, 0.5)", "band_gap_with_spin_orbit_eV": 3.41}, "ground_state": {"method": "r²SCAN+rVV10", "program": "dft", "energy_above_hull_meV_per_atom": 306, "band_gap_eV": 2.68, "magnetic_order": "none"}, "notes_on_the_results": {"notes": ["Spin–orbit coupling doesn't change the gap in r²SCAN on this structure, and so is taken not to change HSE06's.", "The remaining notes are on the crystal's structure and ground state.", "Its volume ends 6% smaller than in the measured structure from which it began. The calculation leaves out thermal and zero-point expansion."]}, "run_times": {"this_property": ["HSE06 single point with band energies (68 atoms, 12 k-points, bands at 6 k-points): 56 s on 32 vCPUs (Intel Xeon).", "r²SCAN single point, 2 runs (68 atoms): 21 s (18 k-points) and 25 s (60 k-points) on 16 vCPUs.", "r²SCAN single point with band energies, 2 runs (68 atoms, 18 k-points): 33 s (bands at 52 k-points) and 38 s (bands at 83 k-points) on 16 vCPUs (AMD EPYC).", "r²SCAN+SOC single point with band energies (68 atoms, 18 k-points, with a search for the band edges over many further k-points): 76 s on 16 vCPUs (Intel Xeon).", "Together these used 81 vCPU-minutes.", "Of these, the runs added for a study of the band edges with spin–orbit coupling (methods run: r²SCAN, r²SCAN+SOC) used 51 vCPU-minutes.", "A calculation may also rest on runs that weren't added for it."]}}